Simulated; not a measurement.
{"formula": "Sr2MgBiSb", "space_group": "Cmc2_1", "property": "point defect", "of": {"defect": "La on Sr's site", "site": ["Sr", "4a", 0, 0.0262, 0]}, "method": {"name": "DD-RSH-CAM supercell at one k-point, with the atoms held where r²SCAN+rVV10 left them after a search in PBEsol, and corrected for its size", "program": "VASP 6.6.1, with our DFT code for the band gap and the permittivities, and pydefect 0.10.1 for the correction", "known_error": "Seventeen donors' levels were 0.19 eV from measured ones on average, but the six deeper than 0.1 eV were 0.4 off and the worst 1.7."}, "notes": ["Charges from +1 to −1 were calculated, in a supercell of 50 atoms whose images lie 12.2 Å apart. There, at one mean-value k-point, away from Γ, VASP relaxed twelve defect structures with PBEsol, and then, with r²SCAN+rVV10, the best at each charge that the defect held. A relaxation stops, often at its first step in the second functional, once it is predicted to gain under 4 meV more in the first or 8 meV in the second, and that gain is counted. One that runs out of steps may have up to 50 meV left. The size correction (after Kumagai and Oba) uses a static permittivity of 14.9 to 15.8 by axis. Of two sites it is on the one that is lowest at a charge of +1, by 0.16 eV in PBEsol. Its other charges were started only there, and on another site its levels may differ.", "VASP then ran DD-RSH-CAM on two of the defect's structures and on the perfect cell, with the atoms held. Those are the states that were stable in r²SCAN or might become so, with any other spin that lay lowest in PBEsol but that neither of the two could hold, and the hybrid hasn't tested any other charge. The valence-band top is the perfect cell's highest level, moved by r²SCAN's step from its k-point to the true top, and the gap of 1.2 eV is DD-RSH-CAM's by our DFT code. These values leave out spin–orbit coupling, which narrows the ground state's gap by 0.34 eV. DD-RSH-CAM's share of exact exchange falls from 100% at short range to 11% at long range, which is the inverse of the crystal's electronic permittivity, and is half way between at 0.4 Å.", "Only the nearest neighbours are listed, so longer bonds may be left out.", "A shallow level's depth isn't the hybrid's own, since the model takes its mass and permittivity from the study in r²SCAN.", "The remaining notes are on the crystal's structure and ground state.", "Without spin–orbit coupling, the gap in r²SCAN+rVV10 of a compound of Pb, Bi or Po can be far wider than the real one, as it is in PbTe and Bi₂Te₃.", "With spin–orbit coupling a gap in r²SCAN+rVV10 is usually too narrow, so it needn't be nearer the real one than the gap without."], "caution": "Some of these results are doubtful; see the notes after them.", "structure": {"cell": {"a": 4.822, "b": 18.128, "c": 7.845}, "sites": [["Sr", "4a", 0, 0.0262, 0], ["Sr", "4a", 0, 0.1993, 0.3149], ["Mg", "4a", 0, 0.4051, 0.1557], ["Bi", "4a", 0, 0.173, 0.7501], ["Sb", "4a", 0, 0.4371, 0.7875]], "relaxed_in": "r²SCAN+rVV10", "starting_structure": "a calculated one from the Open Quantum Materials Database"}, "values": {"host_band_gap_eV": 1.25, "stable_charges": [1, 0], "transition_levels": [{"charges": "+1/0", "above_valence_band_eV": 1.23, "below_conduction_band_eV": 0.02, "kind": "shallow donor"}]}, "ground_state": {"method": "r²SCAN+rVV10", "program": "our DFT code", "energy_above_hull_meV_per_atom": 0, "magnetic_order": "none"}, "notes_on_the_results": {"notes": ["As the Fermi level rises through the gap, the defect's charge goes from +1 to 0. (+1/0) is shallow: no deeper state of its electron was found, and a hydrogen-like model with a calculated band mass of 0.3 free-electron masses binds it by roughly 0.017 eV. No negative state was found to be stable in the gap.", "Counting from the valence-band top, the study from r²SCAN+rVV10's energies, in HSE06's gap of 1.2 eV, has (+1/0) shallow, about 0.017 eV from the conduction-band bottom by a hydrogen-like model.", "At a charge of +1, it has 1 Bi at 3.23 Å, 4 Sb at 3.26 to 3.31 Å, 4 Mg at 3.48 to 3.86 Å and 1 Sr at 4.06 Å, where Sr had 1 Bi at 3.31 Å, 4 Sb at 3.36 Å, 4 Mg at 3.48 to 3.83 Å and 1 Sr at 3.99 Å.", "Where La has a partly filled d or f shell, its levels are less sure, since its structures and spins come from semilocal functionals, and a hybrid too can misplace such a shell. At a charge of −1 the extra electrons spread widely from each of the search's usual starting structures that settled in PBEsol, whose conduction band lies too low. So four distorted starting structures were relaxed again at a k-point where that band lies 0.16 eV higher. None gave a settled structure with those electrons localised in the gap. A DX centre isn't ruled out."]}, "run_times": {"this_property": ["Our DFT code, r²SCAN DFPT permittivity and Born charges with their ground state (10 atoms, 80 k-points, 270-point k-mesh for the density and further k-points of its own for the field's response): 85 s on 16 vCPUs (AMD EPYC).", "Our DFT code, RPA@r²SCAN dielectric matrix at one q-point with its ground state (10 atoms, 3 k-points, 1,431 empty bands, 150 eV screening cutoff): 34 s on 16 vCPUs (AMD EPYC).", "Our DFT code, DD-RSH-CAM single point (10 atoms, 48 k-points): 88 s on 16 vCPUs (AMD EPYC).", "Our DFT code, DD-RSH-CAM's screened stand-in single point with band energies (10 atoms, 48 k-points, bands at 1 k-point): 94 s on 16 vCPUs (AMD EPYC).", "Our DFT code, r²SCAN single point, 2 runs (10 atoms): 14 s (36 k-points) and 28 s (144 k-points) on 4 vCPUs (AMD EPYC).", "Our DFT code, r²SCAN single point with band energies, 2 runs (10 atoms, 36 k-points): 17 s (bands at 17 k-points) and 34 s (bands at 62 k-points) on 4 vCPUs (AMD EPYC).", "Our DFT code, HSE06 single point with band energies (10 atoms, 48 k-points, bands at 1 k-point): 2.0 min on 16 vCPUs (AMD EPYC).", "Our DFT code, r²SCAN single point with band energies (10 atoms, 48 k-points, bands at 4 k-points): 8 s on 4 vCPUs (AMD EPYC).", "Our DFT code, r²SCAN DFPT Γ-point phonons, permittivity and Born charges with their ground state (10 atoms, 80 k-points, 270-point k-mesh for the density and further k-points of its own for the field's response): 1.7 min on 16 vCPUs (AMD EPYC).", "pydefect, finite-size charge corrections, 14 runs: 2 to 3 s each on 4 vCPUs, summing to 29 s.", "Its runs, timed or not, include those on the perfect crystal, and the semilocal search for the defect's structures."]}}